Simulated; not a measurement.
{"fragment": "CHOH", "formula": "CH2O", "covered_by": "(CH3)3CN*, 5 in the cell, or 3.0 a nm²", "face": "Mo(321)", "about": "Part of a network of reactions for the thermal atomic layer deposition of Mo on itself. The slab was cut from the crystal at rev-vdW-DF2's lattice (a = 3.149 Å), and is 8.2 Å thick, with its lowest 45% of atoms held. It has narrow (110) terraces, between close-packed steps. In rev-vdW-DF2's tests of this slab with Cl, CO and an adatom, a finer k-mesh than the energies' moved an energy of adsorption by up to 0.02 eV (0.9%), a wider cell (where the site was the same) by 0.010 eV (0.5%), and more held layers by 0.007 eV (0.4%), where the percentages are of those energies' mean size.", "method": "Plane-wave PAW DFT in our DFT code. rev-vdW-DF2 made the structures and vibrations, from starts that learned potentials proposed, and r²SCAN+rVV10, optB88-vdW and RPBE are single points on those structures. optB88-vdW is close kin to rev-vdW-DF2, so their agreement shows little. RPBE has no dispersion, so it binds large fragments too weakly, to the slab and to each other. A star marks what is adsorbed. Energies are electronic, with no zero-point energy unless they say so. PET-MAD ran with D3 dispersion. The slab is Mo99, with its lowest 45 atoms held, in a cell of 1.67 nm² by 25 Å, with a dipole correction. Its k-mesh is 2×2 shifted for structures and 2×2 shifted for energies, which are extrapolated from a Gaussian smearing of 0.2 eV. Each energy had a search for lower electronic states. rev-vdW-DF2's also tested for a magnet, and the other methods have spin only where it found one. In a bond or a structure the slab's atoms are marked (s) and the layer's (l), and z is from the slab's highest atom under the layer alone. Atoms count as bonded within 1.22 times the sum of their covalent radii plus 0.1 Å, and hollows of different stacking aren't told apart. Wavenumbers are with the slab held still, so by the reduced mass the stretch of a bond to one of its atoms is too low, by up to about half where that atom is much the lighter. The layer is held still too, so the stretch of a heavy atom's bond to one of its light atoms can be several times too low. The layer's copies are spectators, and whatever the equation names is added to them. Every structure has that same count, which stay whole on the slab but are arranged anew, and its energy is taken against the layer alone, as its own search arranged it, which needn't be the lowest way. What is added can squeeze the spectators into the rest of a small cell, which can cost more than on a wide face at this coverage. Only a metal atom that is added, bare or in a complex, may bond to spectators, and not if one of its ligands is their like. Any other bond to one counts as another species, and so as another step. Whether such a layer would form, or last at a process's temperature, isn't tested here.", "the_layer_alone_in_rev-vdW-DF2": {"copies_by_their_bonds": {"N to 3 Mo": 4, "N to 2 Mo": 1}}, "known_errors": ["Against 9 binding energies of H, O and small molecules on Ru, Rh and Ir, derived from measurements, the mean absolute error was 0.33 eV (29% of the mean size) in rev-vdW-DF2, 0.49 (43%) in r²SCAN+rVV10, 0.33 (29%) in optB88-vdW and 0.29 (25%) in RPBE. In rev-vdW-DF2, all of them were too strong. RPBE's error is mostly that of NH₃ and two alkanes, which it binds too weakly or not at all. In rev-vdW-DF2, 7 differences between them of over 0.2 eV (0.61 on average) were 25% off, and 100% had the right sign. So rev-vdW-DF2 missed our pass mark (0.2 eV and 25%, with differences under 50% off and 85% right in sign). Trends between faces are barely tested. No measured case had a halogen, a precursor or a large ligand, or was on Mo or a compound.", "That check is of clean faces. Among spectators only two values were checked, water's binding among O on Ru and CO's barrier to burning among O on Rh (with 0.44 of a layer, against the measured 0.5), and the mean absolute error was 0.18 eV (20% of the mean size) in rev-vdW-DF2, 0.33 (37%) in r²SCAN+rVV10, 0.18 (21%) in optB88-vdW and 0.27 (30%) in RPBE. These are too few for a pass.", "A lower arrangement may exist. A fragment that is no step's reactant has seldom had such a start.", "Of 161 random states and tops on covered faces, a search twice as long from another seed found one lower by over 0.1 eV for 29 (18%), by 1.12 eV at most, and only a higher one for 25. It found one for 1 of the 2 that had none.", "In 14 random cases with no spin in the narrower cells, VASP's r²SCAN+rVV10 gave the saddles' heights over their two ends within 0.008 eV of this program's on average (1.0% of their mean size), and 0.04 eV at worst."], "search": "The learned potential PET-MAD relaxed 65 starts, and then 32 changes to the lowest. Some were set aside, as it broke up (1 start); it bonded to a spectator (1 start). Another learned potential relaxed the lowest again. DFT relaxed 4 of the proposed structures.", "reaction": "CH4(g) + H2O(g) → CHOH* + 2 H2(g)", "its_energy_eV": {"covered": {"rev-vdW-DF2": 1.16, "r²SCAN+rVV10": 1.21, "optB88-vdW": 1.23, "RPBE": 2.22, "range": "1.06 eV, 73% of their mean size (0.07 eV without RPBE)", "signs": "agree"}, "clean": {"rev-vdW-DF2": 0.91, "r²SCAN+rVV10": 1.03, "optB88-vdW": 0.93, "RPBE": 1.73}}, "rise_from_the_clean_face_eV": {"rev-vdW-DF2": 0.25, "r²SCAN+rVV10": 0.18, "optB88-vdW": 0.3, "RPBE": 0.49, "range": "0.31 eV, 102% of their mean size (0.12 eV without RPBE)", "signs": "agree"}, "in_rev-vdW-DF2": {"bonded": "C to 4 Mo; H to 2 Mo; O to 1 Mo", "bonded_on_the_clean_face": "C to 3 Mo; O to 1 Mo", "bonds_to_the_slab_Å": {"C1–Mo(s)": [2.14, 2.27, 2.31, 2.35], "H2–Mo(s)": [1.91, 2.14], "O3–Mo(s)": [2.36]}, "own_bonds_Å": {"C1–H2": 1.27, "C1–O3": 1.47, "O3–H4": 0.98}, "bader_charge_e": -0.97, "bader_charges_e": {"C1": -0.41, "H2": -0.08, "O3": -1.02, "H4": 0.54}, "work_function_eV": {"the_layer_alone": 3.49, "with_it": 3.39}, "wavenumbers_cm-1": "127 169 290 333 396 509 662 793 1133 1179 1592 3456", "to_the_nearest_spectators_Å": ["H4–H(l) 2.23", "H4–H(l) 2.57", "H4–H(l) 2.60"], "structure_Å": "C1 0.00 0.00 0.10; H2 0.70 1.05 0.22; O3 0.11 -0.53 1.46; H4 0.55 0.13 2.04; Mo(s) -0.92 -0.97 -1.57; Mo(s) 1.57 0.36 -1.61; Mo(s) -0.57 1.98 -0.85; Mo(s) 1.46 -1.78 -0.01; H(l) 2.60 0.92 1.68; H(l) 2.49 -1.03 3.28; H(l) -0.40 2.37 2.97"}, "notes": ["Some of the clean face's values are from a cell of another width."], "run_times": ["a search for a fragment's layers with the learned potential PET-MAD (225 atoms): 6,111 s on 16 vCPUs (AMD EPYC).", "anneals by molecular dynamics, and relaxations with a learned potential, and not DFT (169 atoms): 160 s on one shared H100.", "relaxations with a learned potential, and not DFT, 2 runs (169 to 173 atoms): 2 s each on one shared H100.", "rev-vdW-DF2 relaxation of a slab in our DFT code, 9 runs (169 to 173 atoms): 235 to 856 s each on 16 vCPUs (AMD EPYC, Intel Xeon).", "rev-vdW-DF2 single point on a slab in our DFT code, with a search for lower electronic states, 6 runs (169 to 173 atoms): 108 to 1,796 s each on 16 vCPUs (AMD EPYC, Intel Xeon).", "a search for a fragment's poses with the learned potential PET-MAD (103 atoms): 272 s on 16 vCPUs (Intel Xeon).", "a search for a fragment's poses among spectators with the learned potential PET-MAD (173 atoms): 915 s on 16 vCPUs (Intel Xeon).", "r²SCAN+rVV10 single point on a slab in our DFT code, with a search for lower electronic states, 3 runs (169 to 173 atoms): 311 to 496 s each on 16 vCPUs (AMD EPYC, Intel Xeon).", "optB88-vdW single point on a slab in our DFT code, with a search for lower electronic states, 3 runs (169 to 173 atoms): 104 to 127 s each on 16 vCPUs (Intel Xeon).", "RPBE single point on a slab in our DFT code, with a search for lower electronic states, 3 runs (169 to 173 atoms): 68 to 151 s each on 16 vCPUs (AMD EPYC, Intel Xeon).", "rev-vdW-DF2 force constants of an adsorbate by finite differences in our DFT code (173 atoms): 1,917 s on 16 vCPUs (Intel Xeon)."]}